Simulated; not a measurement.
{"series": "Pd in elemental metals, on the host's site", "what_changes": "the host", "about": "These values are gathered from the members' own records, and the series may have further members that aren't given here. A pair of members is compared in the methods that have both. The methods disagree on it if two put it in opposite orders, each by more than any stated margin, and it's otherwise too close to tell if one is within that margin. Signs are counted likewise. A percentage is null where the mean size is within the margin. Agreement between methods doesn't show that they're right.", "quantities": [{"quantity": "the solution energy from the guest's element, with the replaced atom going to its own pure element, in eV", "methods_and_checks": [{"for": ["Ti", "Zr", "Nb", "Hf", "Ta", "β-Ta", "β-W", "Re", "Os"], "about": "Calculated in the DFT code at 0 K, at r²SCAN's structures, which began from a learned potential's search. The other methods are single points. These solution energies haven't been checked against measurements."}, {"for": ["V", "fcc Co"], "about": "The other methods are single points. These solution energies haven't been checked against measurements."}], "members": [{"member": "Ti", "r²SCAN": -0.83, "PBEsol": -0.92, "RPBE": -0.83, "optB86b-vdW": -0.9}, {"member": "V"}, {"member": "fcc Co"}, {"member": "Zr", "r²SCAN": -0.51, "PBEsol": -0.65, "RPBE": -0.6, "optB86b-vdW": -0.67}, {"member": "Nb", "r²SCAN": -0.87, "PBEsol": -0.9, "RPBE": -0.81, "optB86b-vdW": -0.87}, {"member": "Hf", "r²SCAN": -0.46, "PBEsol": -0.6, "RPBE": -0.54, "optB86b-vdW": -0.61}, {"member": "Ta", "r²SCAN": -0.78, "PBEsol": -0.76, "RPBE": -0.73, "optB86b-vdW": -0.72}, {"member": "β-Ta", "r²SCAN": -0.82, "PBEsol": -0.94, "RPBE": -0.77, "optB86b-vdW": -0.88}, {"member": "β-W", "r²SCAN": 0.65, "PBEsol": 0.4, "RPBE": 0.58, "optB86b-vdW": 0.48}, {"member": "Re", "r²SCAN": 0.07, "PBEsol": 0.01, "RPBE": 0.14, "optB86b-vdW": 0.08}, {"member": "Os", "r²SCAN": 1.04, "PBEsol": 0.9, "RPBE": 0.98, "optB86b-vdW": 0.92}]}, {"quantity": "the migration barrier of the guest and a vacancy as a pair, along the easiest direction, in eV", "methods_and_checks": [{"for": ["V", "fcc Co"], "about": "The other methods are single points. In metals, solutes' activation energies by vacancies were on average 6% off the measured ones, and their differences 74%. That misses our mark for the differences."}, {"for": ["Zr", "Hf", "β-W", "Re", "Os"], "about": "Calculated in the DFT code at 0 K, at r²SCAN's structures, which began from a learned potential's search. The other methods are single points. In metals, solutes' activation energies by vacancies were on average 6% off the measured ones, and their differences 74%. That misses our mark for the differences."}], "members": [{"member": "V"}, {"member": "fcc Co"}, {"member": "Zr", "r²SCAN": 0.86, "PBEsol": 0.87, "RPBE": 0.72, "optB86b-vdW": 0.83}, {"member": "Hf", "r²SCAN": 0.77, "PBEsol": 0.77, "RPBE": 0.63, "optB86b-vdW": 0.73}, {"member": "β-W", "r²SCAN": 3.35, "PBEsol": 3.21, "RPBE": 3.09, "optB86b-vdW": 3.1}, {"member": "Re", "r²SCAN": 1.88, "PBEsol": 1.96, "RPBE": 1.72, "optB86b-vdW": 1.83}, {"member": "Os", "r²SCAN": 3.19, "PBEsol": 3.24, "RPBE": 2.97, "optB86b-vdW": 3.06}]}, {"quantity": "the activation energy with equilibrium vacancies, in eV", "methods_and_checks": [{"for": ["V", "fcc Co"], "about": "The other methods are single points. In metals, solutes' activation energies by vacancies were on average 6% off the measured ones, and their differences 74%. That misses our mark for the differences."}, {"for": ["Zr", "Hf", "β-W", "Re", "Os"], "about": "Calculated in the DFT code at 0 K, at r²SCAN's structures, which began from a learned potential's search. The other methods are single points. In metals, solutes' activation energies by vacancies were on average 6% off the measured ones, and their differences 74%. That misses our mark for the differences."}], "members": [{"member": "V"}, {"member": "fcc Co"}, {"member": "Zr", "r²SCAN": 3.01, "PBEsol": 2.93, "RPBE": 2.67, "optB86b-vdW": 2.88}, {"member": "Hf", "r²SCAN": 3.2, "PBEsol": 3.06, "RPBE": 2.81, "optB86b-vdW": 2.99}, {"member": "β-W", "r²SCAN": 6.76, "PBEsol": 6.68, "RPBE": 6.23, "optB86b-vdW": 6.43}, {"member": "Re", "r²SCAN": 5.04, "PBEsol": 5.35, "RPBE": 4.73, "optB86b-vdW": 5.06}, {"member": "Os", "r²SCAN": 6.07, "PBEsol": 6.35, "RPBE": 5.67, "optB86b-vdW": 6.01}]}, {"quantity": "the binding energy of the lowest pair of the guest and a vacancy, positive where they attract, in eV", "methods_and_checks": [{"for": ["V", "fcc Co"], "about": "The other methods are single points. In metals, solutes' activation energies by vacancies were on average 6% off the measured ones, and their differences 74%. That misses our mark for the differences."}, {"for": ["Zr", "Hf", "β-W", "Re", "Os"], "about": "Calculated in the DFT code at 0 K, at r²SCAN's structures, which began from a learned potential's search. The other methods are single points. In metals, solutes' activation energies by vacancies were on average 6% off the measured ones, and their differences 74%. That misses our mark for the differences."}], "members": [{"member": "V"}, {"member": "fcc Co"}, {"member": "Zr", "r²SCAN": 0.14, "PBEsol": 0.12, "RPBE": 0.1, "optB86b-vdW": 0.12}, {"member": "Hf", "r²SCAN": 0.09, "PBEsol": 0.06, "RPBE": 0.06, "optB86b-vdW": 0.06}, {"member": "β-W", "r²SCAN": 0.35, "PBEsol": 0.28, "RPBE": 0.32, "optB86b-vdW": 0.28}, {"member": "Re", "r²SCAN": 0.09, "PBEsol": 0.11, "RPBE": 0.11, "optB86b-vdW": 0.1}, {"member": "Os", "r²SCAN": 0.39, "PBEsol": 0.38, "RPBE": 0.37, "optB86b-vdW": 0.35}]}]}